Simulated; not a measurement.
{"step": "AlH(CH3)I* → AlHI* + CH3*", "face": "Al₃Ta(110)", "about": "Part of a network of reactions for the thermal atomic layer deposition of Al3Ta on itself. The slab was cut from the crystal at rev-vdW-DF2's lattice (a = 3.846, c = 8.550 Å), and is 8.1 Å thick, with its lowest 57% of atoms held and Al outermost. In rev-vdW-DF2 it had the lowest surface energy of 23 endings of 9 low-index faces that aren't polar, each in its smallest cell, at chemical potentials midway between those of the film's equilibria with its two neighbouring solids. In rev-vdW-DF2's tests of this slab with Cl, CO and an adatom, a finer k-mesh than the energies' moved an energy of adsorption by up to 0.01 eV (0.7%), a wider cell (where the site was the same) by 0.01 eV (0.6%), and more held layers by 0.04 eV (2.3%), where the percentages are of those energies' mean size.", "method": "Plane-wave PAW DFT in our DFT code. rev-vdW-DF2 made the structures and vibrations, from starts that learned potentials proposed, and r²SCAN+rVV10, optB88-vdW and RPBE are single points on those structures. optB88-vdW is close kin to rev-vdW-DF2, so their agreement shows little, and RPBE has no dispersion, so it binds large fragments too weakly. A star marks what is adsorbed. Each fragment is alone in its cell on a clean face, where a film that grows is crowded and rough. Energies are electronic, with no zero-point energy unless they say so. The slab is Al66Ta18, with its lowest 48 atoms held, in a cell of 1.40 nm² by 25 Å, with a dipole correction. Its k-mesh is 2×2 shifted for structures and 3×3 for energies, which are extrapolated from a Gaussian smearing of 0.2 eV. Each energy had a search for lower electronic states. rev-vdW-DF2's also tested for a magnet, and the other methods have spin only where it found one. Wavenumbers are with the slab held still, so by the reduced mass the stretch of a bond to one of its atoms is too low, by up to about half where that atom is much the lighter. Reactants and products are each at their lowest found, and apart, from runs that aren't among those timed here. Free molecules and solids were relaxed in rev-vdW-DF2 too, in cells and meshes of their own, and each method has one cutoff for them and the slab. Atoms count as bonded within 1.22 times the sum of their covalent radii plus 0.1 Å, and hollows of different stacking aren't told apart.", "search": "The learned potential PET-MAD began 18 scans and 40 guesses with the bonds half made, and refined the lowest, which it also tried at 24 other places. Another learned potential climbed from 32 copies of the lowest tops. DFT tried 3 of the lowest paths, and a lower one may exist. Moves between sites and conformers are taken to be faster than the step. One calculator jumped between all these structures, which is the likely cause of any warning on its trajectory's energy.", "known_errors": ["Against 15 barriers of small molecules on Ru, Rh, Ir and NiAl, derived from measurements (three are those of functionals that match molecular beams, one of them RPBE), the mean absolute error was 0.41 eV (46% of the mean size) in rev-vdW-DF2, 0.50 (55%) in r²SCAN+rVV10, 0.35 (39%) in optB88-vdW and 0.16 (18%) in RPBE. On average rev-vdW-DF2 put the 7 from the gas 0.56 eV (77%) too low, the 5 splittings on the surface 0.29 eV (31%) too low and the 3 recombinations 0.28 eV (22%) too high. In rev-vdW-DF2, 29 differences between them of over 0.2 eV (0.87 on average) were 58% off, and 86% had the right sign. So rev-vdW-DF2 missed our pass mark (0.2 eV and 25%, with differences under 50% off and 85% right in sign). RPBE met it. Trends between faces are barely tested. No measured case had a halogen, a precursor or a large ligand, or was on Mo or a silicide.", "In all 26 whole reactions that were checked against tabulated enthalpies (of metal halides, carbonyls and RuO₄), all four methods put the way from the gaseous precursor to the film too far uphill, by a mean 1.6 to 1.9 eV a molecule (47% to 57% of the mean size). Their spread doesn't show this error, and how it's shared among the steps is unknown.", "A random 162 steps were searched again on PET-MAD alone, about three times as hard and from another seed. In rev-vdW-DF2 its top was over 0.1 eV lower (about 14% of a typical barrier) in 24, and that much higher in 11. Only 10 of the lower ones were converged saddles that lead to the products, and those were at most 0.5 eV lower.", "As a test of the program alone, VASP made r²SCAN+rVV10 single points on the same structures for 1099 steps of smaller fragments without spin. Its barriers differed from our DFT code's by a mean 0.004 eV (0.6% of their mean size), and by at most 0.03."], "outcome": "The top is a saddle that was converged on DFT's forces, with a negative curvature along its mode. DFT relaxations from its two sides gave the structures before and after it. Those could stop at 0.05 eV/Å, so either may be a shelf and no true minimum.", "top_above_the_reactants_eV": {"rev-vdW-DF2": 0.86, "r²SCAN+rVV10": 0.86, "optB88-vdW": 0.88, "RPBE": 0.87, "range": "0.02 eV, 2% of their mean size (0.02 eV without RPBE)"}, "top_above_the_free_molecule_eV": {"rev-vdW-DF2": -1.28, "r²SCAN+rVV10": -1.47, "optB88-vdW": -1.21, "RPBE": -0.53, "range": "0.94 eV, 84% of their mean size (0.26 eV without RPBE)", "signs": "agree"}, "reaction_energy_eV": {"rev-vdW-DF2": 0.68, "r²SCAN+rVV10": 0.77, "optB88-vdW": 0.67, "RPBE": 0.57, "range": "0.20 eV, 30% of their mean size (0.10 eV without RPBE)", "signs": "agree"}, "rates": {"about": "By transition-state theory, at kT/h over the highest in free energy of the top and the two sides, with no tunnelling, diffusion or count of equivalent paths. Where two fragments meet, a constant is per site, and is to be multiplied by both coverages. The adsorbate's atoms vibrate harmonically on a rigid slab, with imaginary modes and those under 50 cm⁻¹ raised to that, which understates the entropy of what is loosely bound.", "°C": [200, 300, 400], "forward": {"rev-vdW-DF2_zero_point_change_to_the_top_eV": -0.04, "rev-vdW-DF2_prefactor_over_the_top_at_300_°C_per_s": "9.8e+11", "log10_rate_constant_per_s": {"rev-vdW-DF2": [3.3, 4.8, 5.9], "r²SCAN+rVV10": [3.3, 4.8, 5.9], "optB88-vdW": [3.0, 4.6, 5.7], "RPBE": [3.2, 4.7, 5.8], "range": [0.3, 0.2, 0.2], "range_without_RPBE": [0.3, 0.2, 0.2]}}, "backward": {"rev-vdW-DF2_zero_point_change_to_the_top_eV": -0.02, "rev-vdW-DF2_prefactor_over_the_top_at_300_°C_per_s": "3.4e+11", "log10_rate_constant_per_s": {"rev-vdW-DF2": [9.9, 10.2, 10.4], "r²SCAN+rVV10": [10.8, 11.0, 11.0], "optB88-vdW": [9.4, 9.8, 10.1], "RPBE": [8.5, 9.1, 9.4], "range": [2.3, 1.9, 1.6], "range_without_RPBE": [1.4, 1.2, 0.9]}}, "from_the_gas": {"about": "Of an ideal gas that is trapped at every collision, and then either leaves or takes this step, on 15 sites a nm².", "collisions_per_site_and_s_at_10_Pa": [6200.0, 5600.0, 5200.0], "log10_chance_per_collision": {"rev-vdW-DF2": [0.0, 0.0, 0.0], "r²SCAN+rVV10": [0.0, 0.0, 0.0], "optB88-vdW": [0.0, 0.0, 0.0], "RPBE": [-0.6, -1.4, -2.0], "range": [0.6, 1.4, 2.0], "range_without_RPBE": [0.0, 0.0, 0.0]}}}, "in_rev-vdW-DF2": {"apart": {"AlH(CH3)I*": "Al to 3 Al and 1 Ta; H to 1 Al; I to 1 Al", "AlHI*": "Al to 3 Al and 1 Ta; H to 1 Al", "CH3*": "C to 1 Al"}, "along_the_path": {"before": {"eV_against_the_top_on_the_structures_mesh": -0.81, "parting_Al1–C2_Å": 1.98, "bonded": "Al to 3 Al and 1 Ta; H to 1 Al; I to 1 Al"}, "top": {"eV_against_the_top_on_the_structures_mesh": 0.0, "parting_Al1–C2_Å": 3.49, "bonded": "Al to 3 Al and 1 Ta; C to 2 Al; H to 1 Al"}, "after": {"eV_against_the_top_on_the_structures_mesh": -0.19, "parting_Al1–C2_Å": 4.48, "bonded": "Al to 3 Al and 1 Ta; C to 1 Al; H to 1 Al"}}, "at_the_top": {"bonds_to_the_slab_Å": {"Al1–Al(s)": [2.61, 2.74, 3.11], "Al1–Ta(s)": [2.63], "C2–Al(s)": [2.2, 2.24], "H6–Al(s)": [1.8]}, "own_bonds_Å": {"C2–H3": 1.11, "C2–H4": 1.1, "C2–H5": 1.11, "Al1–H6": 1.77, "Al1–I7": 2.53}, "bader_charge_e": -1.31, "bader_charges_e": {"Al1": 1.08, "C2": -0.89, "H3": 0.02, "H4": 0.02, "H5": 0.02, "H6": -0.85, "I7": -0.71}, "work_function_eV": {"clean": 4.01, "with_it": 4.2}, "d_band_centre_of_the_bonded_atoms_when_clean_eV": 0.47, "largest_move_of_a_slab_atom_Å": 0.18, "wavenumbers_cm-1": "21 23 85 90 121 144 219 222 346 396 427 490 612 1062 1182 1259 1357 1372 2845 2880 2985", "structure_Å": "Al1 0.00 0.00 1.35; C2 2.66 -2.20 1.84; H3 3.49 -2.79 2.30; H4 2.71 -1.18 2.25; H5 1.79 -2.72 2.29; H6 1.19 1.23 1.80; I7 -0.94 -0.91 3.51; Ta(s) -0.09 -0.36 -1.26; Al(s) 1.35 -2.49 0.05; Al(s) -1.49 1.87 0.00; Al(s) 1.33 1.90 0.14; Al(s) 3.95 -2.45 0.08"}}, "notes": ["No barrier was sought between the gas and its adsorbed state."], "doubts": ["Some of these results are doubtful; see the notes after them."], "notes_on_the_results": {"doubts": ["On a rigid slab the saddle has no imaginary mode, so its lowest one is left out of the rates."]}, "run_times": ["a search for a fragment's poses with the learned potential PET-MAD (91 atoms): 444 s on 16 vCPUs (AMD EPYC).", "a search for a step's saddles with the learned potential PET-MAD (91 atoms): 1,765 s on 16 vCPUs (AMD EPYC).", "rev-vdW-DF2 search for a saddle and its ends in our DFT code, with the learned potential PET-MAD choosing the steps, 2 runs (91 atoms): 936 to 1,250 s each on 16 vCPUs (AMD EPYC, Intel Xeon).", "rev-vdW-DF2 relaxation of a slab in our DFT code (84 atoms): 35 s on 16 vCPUs (AMD EPYC).", "rev-vdW-DF2 single point on a slab in our DFT code, with a search for lower electronic states, 3 runs (84 to 91 atoms): 18 to 340 s each on 16 vCPUs (AMD EPYC, Intel Xeon).", "r²SCAN+rVV10 single point on a slab in our DFT code, with a search for lower electronic states, 2 runs (84 to 91 atoms): 126 to 182 s each on 16 vCPUs (AMD EPYC, Intel Xeon).", "optB88-vdW single point on a slab in our DFT code, with a search for lower electronic states, 2 runs (84 to 91 atoms): 29 to 150 s each on 16 vCPUs (AMD EPYC, Intel Xeon).", "RPBE single point on a slab in our DFT code, with a search for lower electronic states, 2 runs (84 to 91 atoms): 28 to 69 s each on 16 vCPUs (AMD EPYC, Intel Xeon).", "searches for saddles and their ends with a learned potential, and not DFT (91 atoms): 15 s on one shared H100.", "rev-vdW-DF2 force constants of an adsorbate by finite differences in our DFT code, 2 runs (91 atoms): 232 to 975 s each on 16 vCPUs (AMD EPYC, Intel Xeon)."]}